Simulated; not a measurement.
{"formula": "C9H14N4NiS4", "space_group": "P-1", "property": "orbital make-up of the electronic states", "method": {"name": "r²SCAN+rVV10, with Löwdin's projections of the states", "program": "our DFT code", "known_error": "In our tests on 61 crystals, our DFT code and VASP agreed within 0.05 eV on a centre and 1 point on a share nine times in ten, but another choice of orbitals often changes a share by 10 to 60% of itself, and typically moves a centre by 0.1 eV, or by 0.3 for an early metal's d and 0.7 for a metal's p."}, "notes": ["Our DFT code projects the states on free atoms' orbitals, made orthogonal by Löwdin's method, and our own script averages over energy, so counts and shares are approximate.", "A shell's centre is the mean energy of the middle 80% of its filled states, over all its element's atoms, and its marks are the means around their 10% and 90% points. Its count includes its share of the bonds, so a formally empty shell has one too.", "What a shell has below the lowest energy that is counted, as in the 2s bands of N, O and F, is left out, so its count can be short.", "Energies are from the valence-band top, and states are counted down to −12 eV. A shell may have gaps between its marks, so its centre is a mean and needn't be a level. Weight in a distant band can pull a mark far out, and the centre too.", "The shares of the highest filled and the lowest empty state are means over any states that are degenerate with them. Those within 0.3 eV can differ, since a flatter band nearby can outweigh that state.", "The rest of the states lies in shells that aren't named, such as most elements' outer s, or in no orbital, as between the atoms. Most metals' empty p shells aren't projected on, so their neighbours' counts and shares take in part of that weight.", "The remaining notes are on the crystal's structure and ground state.", "In a crystal of molecules, the gap in r²SCAN+rVV10 was typically 35 to 45% narrower than by G₀W₀ in our tests."], "structure": {"cell": {"a": 7.554, "b": 8.694, "c": 11.064, "alpha": 105.37, "beta": 103.74, "gamma": 96.82}, "sites": [["Ni", "2i", 0.1689, 0.386, 0.4227], ["C", "2i", 0.0207, 0.7289, 0.2263], ["C", "2i", 0.0887, 0.7425, 0.8326], ["C", "2i", 0.1042, 0.6544, 0.3275], ["C", "2i", 0.2267, 0.7691, 0.4517], ["C", "2i", 0.2427, 0.0634, 0.9803], ["C", "2i", 0.3274, 0.7196, 0.5629], ["C", "2i", 0.3444, 0.4735, 0.0845], ["C", "2i", 0.4066, 0.3971, 0.6706], ["C", "2i", 0.4444, 0.855, 0.6787], ["N", "2i", 0.0591, 0.5866, 0.8124], ["N", "2i", 0.0665, 0.4988, 0.3084], ["N", "2i", 0.3147, 0.5686, 0.5604], ["N", "2i", 0.4225, 0.5479, 0.6743], ["H", "2i", 0.0395, 0.6666, 0.1321], ["H", "2i", 0.0827, 0.8573, 0.2547], ["H", "2i", 0.1026, 0.0885, 0.9687], ["H", "2i", 0.129, 0.2832, 0.7867], ["H", "2i", 0.1423, 0.855, 0.4899], ["H", "2i", 0.2482, 0.4151, 0.1257], ["H", "2i", 0.2678, 0.5034, -0.0005], ["H", "2i", 0.2987, 0.0891, 0.904], ["H", "2i", 0.332, 0.1386, 0.0756], ["H", "2i", 0.3304, 0.8469, 0.4277], ["H", "2i", 0.4028, 0.8492, 0.7656], ["H", "2i", 0.4304, 0.9721, 0.6629], ["H", "2i", 0.41, 0.1571, 0.3033], ["H", "2i", 0.4396, 0.3949, 0.0576], ["S", "2i", 0.0173, 0.1661, 0.2778], ["S", "2i", 0.2463, 0.8573, 0.9822], ["S", "2i", 0.2678, 0.2372, 0.5394], ["S", "2i", 0.4734, 0.6634, 0.2009]], "relaxed_in": "r²SCAN+rVV10", "starting_structure": "a measured one from the Crystallography Open Database"}, "values": {"filled_shells": {"Ni 3d": {"electrons_per_atom": 8.6, "centre_eV": -1.25, "lower_mark_eV": -3.9, "upper_mark_eV": -0.2}, "C 2p": {"electrons_per_atom": 2.7, "centre_eV": -5.88, "lower_mark_eV": -8.5, "upper_mark_eV": -3.4}, "N 2p": {"electrons_per_atom": 3.3, "centre_eV": -5.24, "lower_mark_eV": -9.6, "upper_mark_eV": -1.4}, "H 1s": {"electrons_per_atom": 0.6, "centre_eV": -5.86, "lower_mark_eV": -8.3, "upper_mark_eV": -3.8}, "S 3p": {"electrons_per_atom": 4.0, "centre_eV": -3.29, "lower_mark_eV": -7.2, "upper_mark_eV": -0.9}}, "shares_within_0.3_eV_of_the_valence_band_top_percent": {"Ni 3d": 61, "S 3p": 20, "C 2p": 8, "N 2p": 6, "H 1s": 1, "the rest": 4}, "shares_within_0.3_eV_of_the_conduction_band_bottom_percent": {"Ni 3d": 43, "S 3p": 26, "N 2p": 11, "C 2p": 7, "H 1s": 2, "the rest": 12}, "shares_of_the_highest_filled_state_percent": {"Ni 3d": 40, "S 3p": 38, "C 2p": 10, "N 2p": 10, "H 1s": 1, "the rest": 1}, "shares_of_the_lowest_empty_state_percent": {"Ni 3d": 43, "S 3p": 25, "N 2p": 11, "C 2p": 6, "H 1s": 2, "the rest": 13}}, "ground_state": {"method": "r²SCAN+rVV10", "program": "our DFT code", "energy_above_hull_meV_per_atom": 224, "magnetic_order": "none"}, "notes_on_the_results": {"notes": ["The remaining notes are on the crystal's structure and ground state.", "Its volume ends 5% smaller than in the measured structure from which it began. The calculation leaves out thermal and zero-point expansion."]}, "run_times": {"this_property": ["Our DFT code, r²SCAN+rVV10 single point with density of states (64 atoms, 36 k-points, 336-point k-mesh for the density of states): 2.4 min on 16 vCPUs (AMD EPYC)."]}}